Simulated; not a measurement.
{"formula": "WSe2", "space_group": "P6_3mc", "property": "spin–orbit splittings at the band edges", "method": {"name": "r²SCAN with spin–orbit coupling", "program": "dft", "known_error": "In our tests on 11 semiconductors with no atom heavier than tellurium, r²SCAN's split-off energies were typically 5% under the measured ones (in Carrier and Wei, arXiv:cond-mat/0403409), while its gaps are usually too narrow, and its spin splittings have had only one test against measurement (Sakano et al., arXiv:1205.3005)."}, "notes": ["The bands, and so the gap, were made self-consistent with spin–orbit coupling, with no atom moved.", "Coordinates of k are in the reciprocal axes of the conventional cell.", "The remaining notes are on the crystal's structure and ground state.", "The gap in r²SCAN+rVV10 is typically 20 to 30% too narrow, by our tests."], "structure": {"cell": {"a": 3.303, "c": 26.5}, "sites": [["W", "2b", "1/3", "2/3", 0], ["W", "2b", "1/3", "2/3", 0.2517], ["Se", "2a", 0, 0, 0.0628], ["Se", "2a", 0, 0, 0.4372], ["Se", "2b", "1/3", "2/3", 0.6889], ["Se", "2b", "1/3", "2/3", 0.8145]], "relaxed_in": "r²SCAN+rVV10", "starting_structure": "a calculated one from the Open Quantum Materials Database"}, "values": {"r²SCAN_gap_without_the_coupling_eV": 1.21, "r²SCAN_gap_with_the_coupling_eV": 1.12, "valence_top_at": "Γ", "conduction_bottom_at": "near k = (0.19, 0.19, 0)", "valence_spin_splitting_meV": 0, "valence_spin_splitting_coefficient_α_eV_Å": "under 0.05", "conduction_spin_splitting_meV": 6}, "measured": ["Measured on WSe2 (layer-type, P63/mmc): band gap 1.2 eV.", "Measured on WSe2 (P63/mmc): band gap 1.2 eV (indirect).", "Measured on WSe2 (2H): band gap 1.2 eV (indirect, bulk)."], "ground_state": {"method": "r²SCAN+rVV10", "program": "dft", "energy_above_hull_meV_per_atom": 5, "magnetic_order": "none"}, "notes_on_the_results": {"notes": ["Without the coupling, the valence edge at Γ has three levels within 284 meV. With it, the second pair of levels there lies 242 meV lower than the first, and the third 289 meV lower. The closest fit to one threefold level has a split-off energy of 11 meV. That doesn't count as a value, since unrelated levels can fit so small an energy by chance.", "Without the coupling, the conduction edge isn't a threefold level that lies clear of the other bands, so it gets no split-off energy.", "Spins at the valence edge: the band's two branches lie within 1 meV of each other. Near Γ they have no splitting that is linear in k, or one with a coefficient under 0.05 eV Å.", "Spins at the conduction edge: the band's two branches lie 5.9 meV apart. The edge is a valley away from the k-points at which time reversal makes them meet, so it has no linear coefficient.", "The remaining notes are on the crystal's structure and ground state.", "The crystal lies 5 meV per atom above another structure of this formula, a measured one (COD 9012193) in space group P6_3/mmc."]}, "run_times": {"this_property": ["r²SCAN single point, 2 runs (12 atoms): 11 s (49 k-points) and 26 s (242 k-points) on 4 vCPUs (AMD EPYC).", "r²SCAN single point with band energies, 2 runs (12 atoms, 49 k-points): 17 s (bands at 18 k-points) and 21 s (bands at 47 k-points) on 4 vCPUs (AMD EPYC).", "r²SCAN+SOC single point with band energies (12 atoms, 49 k-points, with a search for the band edges over many further k-points): 46 s on 16 vCPUs (AMD EPYC).", "Together these used 17 vCPU-minutes."]}}